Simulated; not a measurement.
{"formula": "CoIr", "space_group": "R-3m", "property": "orbital make-up of the electronic states", "method": {"name": "r²SCAN, with Löwdin's projections of the states", "program": "our DFT code", "known_error": "In our tests on 61 crystals, our DFT code and VASP agreed within 0.05 eV on a centre and 1 point on a share nine times in ten, but another choice of orbitals often changes a share by 10 to 60% of itself, and typically moves a centre by 0.1 eV, or by 0.3 for an early metal's d and 0.7 for a metal's p."}, "notes": ["Our DFT code projects the states on free atoms' orbitals, made orthogonal by Löwdin's method, and our own script averages over energy, so counts and shares are approximate.", "A shell's centre is the mean energy of the middle 80% of its filled states, over all its element's atoms, and its marks are the means around their 10% and 90% points. Its count includes its share of the bonds, so a formally empty shell has one too.", "Energies are from the Fermi level, and states are counted down to −12 eV. A shell may have gaps between its marks, so its centre is a mean and needn't be a level. Weight in a distant band can pull a mark far out, and the centre too.", "Densities of states are of both spins, and are converged to about 5%, except beside narrow peaks and in dips. Those at the Fermi level are averaged over about 0.1 eV, so beside a steep edge they take in its tail.", "The rest of the states lies in shells that aren't named, such as most elements' outer s, or in no orbital, as between the atoms. Most metals' empty p shells aren't projected on, so their neighbours' counts and shares take in part of that weight.", "These states are calculated without spin–orbit coupling, which would split Ir 5d.", "The remaining notes are on the crystal's structure and ground state.", "r²SCAN puts the magnetic metals Cr, Fe and Co too low in energy beside many of their compounds, so one that has been made can seem unstable, most of all where that element is among its competing phases.", "r²SCAN can give a metal moments that are too large, or that the real one lacks, and can choose the wrong order."], "caution": "The crystal's structure or ground state is in some doubt; see the notes after the results.", "structure": {"cell": {"a": 2.652, "c": 12.611}, "sites": [["Co", "3a", 0, 0, 0], ["Ir", "3b", 0, 0, 0.5]], "relaxed_in": "r²SCAN", "starting_structure": "a calculated one from the Open Quantum Materials Database"}, "values": {"filled_shells": {"Co 3d": {"electrons_per_atom": 7.7, "centre_eV": -2.66, "lower_mark_eV": -5.0, "upper_mark_eV": -0.6}, "Ir 5d": {"electrons_per_atom": 8.0, "centre_eV": -3.75, "lower_mark_eV": -6.5, "upper_mark_eV": -0.9}}, "states_at_the_fermi_level_per_eV_per_atom": 1.07, "mean_states_per_eV_per_atom_in_ranges_from_the_fermi_level": {"−1.5 to 0 eV": 1.25, "−0.3 to 0 eV": 1.17, "0 to 0.3 eV": 0.95, "0 to 1.5 eV": 1.04}, "shares_at_the_fermi_level_percent": {"Co 3d": 63, "Ir 5d": 31, "the rest": 7}, "states_at_the_fermi_level_per_eV_per_atom_of_its_element": {"Co 3d": 1.34, "Ir 5d": 0.66}}, "ground_state": {"method": "r²SCAN", "program": "our DFT code", "energy_above_hull_meV_per_atom": 46, "magnetic_order": "antiferromagnetic"}, "notes_on_the_results": {"notes": ["Within 1.5 eV of the Fermi level the density of states, per eV and atom and averaged over about 0.1 eV, is highest (1.59) at −1.45 eV. Within 1.5 eV of the Fermi level it is lowest (0.82) at the upper end of that range.", "The remaining notes are on the crystal's structure and ground state.", "Another structure of this formula, one from the Materials Project in space group P-6m2, lies 35 meV per atom below the crystal.", "In its magnetic order, a distortion shifts atoms by up to 0.01 Å, which is averaged out in the structure that is given."]}, "run_times": {"this_property": ["Our DFT code, r²SCAN single point with density of states (8 atoms, 15×15×15 k-mesh, 28×28×28 k-mesh for the density of states, spin-polarised): 4.3 min on 16 vCPUs (Intel Xeon)."]}}